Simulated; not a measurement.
{"molecule": "ScH", "what": "The cross section and rate for the ionisation of scandium monohydride by electrons, with its polarisability, in the gas", "formula": "HSc", "about": "Each species is calculated as one molecule in vacuum, in its lowest form found. Molecules are chosen to fill series, and some have never been made.", "series": ["The ions of MH, in the gas", "The ions of ScX, in the gas", "The ions of ScHₙ, in the gas"], "method": {"structure": "The lowest form found of the neutral, a singlet, from starts that the learned potential OrbMol-v2 proposed. It was relaxed in ωB97X-D3(BJ), in PySCF.", "cross_section": "The binary-encounter-Bethe (BEB) model of Kim and Rudd (Phys. Rev. A 50, 3954), a formula with no fitted constant, on the binding and kinetic energies of Hartree–Fock orbitals from PySCF 2.15.1. Those are in def2-TZVP. The level with the largest share (98%) of the orbital that ωB97X-D3(BJ)'s ion lacks is moved to ωB97M-V's vertical ionisation energy, as is any that lies above that, and the others keep Hartree–Fock's energies, which are often too deep. The rates depend strongly on those levels, so they're rougher than the peak. It's the total over all the ions that a collision gives, but leaves out excitation followed by autoionisation. Orbitals of like energies are listed together. Atoms beyond Ne have that basis uncontracted, and SBKJC core potentials, after Huo and Kim (Chem. Phys. Lett. 319, 576). Ionisation from those cores is left out.", "on_G₀W₀'s_levels": "The same sum, on ωB97X-D3(BJ)'s orbitals in that basis, with their binding energies from PySCF's G₀W₀ (density-fitted, by analytic continuation), and with no level moved. Each estimates a band of the photoelectron spectrum, without spin–orbit coupling, though beyond about 20 eV a real band often breaks up into satellites. Levels that DFT puts deeper than 40 eV only keep DFT's energies, and are marked so. A level's make-up is Löwdin's, in the free atoms' orbitals. Each spin has levels of its own, which only roughly stand for the ion's multiplets.", "dipole_and_polarisability": "ωB97M-V without its VV10 term, in PySCF, with all electrons in x2c-TZVPPall and diffuse functions. The polarisability is the electronic part alone, from the dipole in small static fields."}, "checks_against_measurements": ["On 1 measured peak cross section of a transition metal's compound, BEB on Hartree–Fock's levels is off by 0.30 Å² (2.0%), but that is too few to judge. BEB on G₀W₀'s levels is off by 9.7%.", "The rates, and the cross sections away from the peak, aren't checked.", "On 23 measured first photoelectron bands of transition metals' compounds (mostly closed shells), G₀W₀ is off by a mean of 0.25 eV (2.6%) and at most 0.7 eV, which passes the limit of 5% that was set beforehand. Their deeper levels aren't checked.", "On 16 measured polarisabilities (of hydrides, halides, three metallocenes and OsO4), ωB97M-V is off by a mean of 0.31 Å³ (3.6%), which passes the limit of 6% that was set beforehand, as do its trends. It had no case like this one, so this counts as unchecked."], "doubts": ["Some of these results are doubtful; see the notes after them."], "vertical_ionisation_energy_eV": {"ωB97M-V": 6.21, "PBE0-D3(BJ)": 6.22, "r²SCAN-D4": 6.34, "B2GP-PLYP-D3(BJ)": 6.25, "CCSD(T)": 6.45}, "Hartree–Fock_orbitals_[binding_eV,kinetic_eV,electrons]": [[6.4, 25.3, 2, "moved to the ionisation energy"], [10.5, 18.9, 2], [44.1, 57.2, 6], [71.9, 32.5, 2]], "BEB_cross_section_Å²": {"8 eV": 0.869, "10 eV": 1.73, "12 eV": 2.63, "15 eV": 3.8, "20 eV": 5.04, "30 eV": 6.09, "50 eV": 6.31, "70 eV": 6.03, "100 eV": 5.46, "200 eV": 3.98, "500 eV": 2.22, "1000 eV": 1.32}, "its_peak": {"eV": 42, "Å²": 6.33}, "BEB_rate_coefficient_for_Maxwellian_electrons_m³_per_s": {"kT = 2 eV": {"value": 2e-15, "with_the_methods'_highest_and_lowest_ionisation_energies": [1.7e-15, 2e-15]}, "kT = 3 eV": {"value": 7.7e-15, "with_the_methods'_highest_and_lowest_ionisation_energies": [6.8e-15, 7.7e-15]}, "kT = 5 eV": {"value": 2.6e-14, "with_the_methods'_highest_and_lowest_ionisation_energies": [2.4e-14, 2.6e-14]}, "kT = 10 eV": {"value": 7.8e-14, "with_the_methods'_highest_and_lowest_ionisation_energies": [7.4e-14, 7.8e-14]}}, "on_G₀W₀'s_levels": {"G₀W₀_levels_[binding_eV,kinetic_eV,electrons,make-up]": [[6.2, 32.6, 2, "60% Sc 4s, 32% Sc 3d"], [9.9, 21.6, 2, "64% H 1s"], [38.8, 56.6, 6, "100% Sc 3p"], [61.6, 32.2, 2, "99% Sc 3s", "DFT's"]], "BEB_cross_section_Å²": {"8 eV": 0.714, "10 eV": 1.47, "12 eV": 2.4, "15 eV": 3.51, "20 eV": 4.71, "30 eV": 5.77, "50 eV": 6.16, "70 eV": 5.99, "100 eV": 5.51, "200 eV": 4.11, "500 eV": 2.32, "1000 eV": 1.39}, "its_peak": {"eV": 50, "Å²": 6.16}, "BEB_rate_coefficient_for_Maxwellian_electrons_m³_per_s": {"kT = 2 eV": 1.7e-15, "kT = 3 eV": 6.9e-15, "kT = 5 eV": 2.4e-14, "kT = 10 eV": 7.4e-14}, "agreement": "Its first level, at 6.24 eV, is within 1% of ωB97M-V's vertical ionisation energy. Its peak is 3% below that on Hartree–Fock's levels, and its rate at kT = 3 eV is 11% below theirs."}, "in_ωB97M-V": {"dipole_moment_D": 2.32, "mean_polarisability_Å³": 15.0}, "atoms_in_ωB97X-D3(BJ)_Å": "Sc 0.000 0.000 0.000; H -0.951 -1.492 -0.249", "notes_on_the_results": {"doubts": ["The methods disagree on the spin of ScH: the triplet is lower in PBE0-D3(BJ) and r²SCAN-D4, by up to 0.02 eV. The relaxed ScH is taken as the singlet in every method.", "In ωB97M-V, ScH is a mixture of spins (⟨S²⟩ is 0.34, against 0.00 for a pure singlet), and no energy is corrected for that.", "The lowest state of ScH⁺ at the neutral's structure differs from the neutral's by more than one electron's orbital, so a spectrum's first strong band may be another's."]}, "run_times": ["ωB97X-D3(BJ) relaxations of a neutral species, with its vibrations, and its single points in four functionals and with spin–orbit coupling, and its ions at that structure, its Hartree–Fock orbitals and its dipole in small fields, in PySCF (2 atoms): 108 s on 4 vCPUs (AMD EPYC).", "ωB97X-D3(BJ) single points of a neutral and its cation, with the neutral's Hartree–Fock orbitals and G0W0 levels, in PySCF (2 atoms): 21 s on 4 vCPUs (AMD EPYC)."]}